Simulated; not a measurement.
{"formula": "Sc2OsIr", "space_group": "Fm-3m", "property": "relaxed structure and formation energy", "method": {"name": "r²SCAN", "program": "our DFT code", "known_error": "On alloys and other crystals with few anions or none in our tests, it missed measured formation enthalpies by 0.05 eV per atom and volumes by 1.5% on average. Its competing phases and elements may have used any of our builds. Put on one zero, their energies agreed within 0.13 meV per atom in nine of ten, but about one magnetic run in fifty ended in another state."}, "notes": ["A learned potential took the relaxation's first steps, and DFT finished it. No distortion of lower symmetry was looked for, except any that an order of spins or orbitals brings, so the crystal may be unstable against one.", "The values with spin–orbit coupling rest on a further run, with no atom moved. All the others leave it out. In our tests on six compounds, our DFT code and VASP differed by 0.01 eV per atom on average in the coupling's effect on the formation energy.", "The hull is built from a list of measured and predicted phases of these elements, in the same method. Most of those were relaxed by a learned potential and then loosely by DFT, which in a few left the potential's cell as it was.", "In our tests the cohesive energies of 22 transition metals missed by 0.4 eV per atom on average, and a compound carries its elements' errors in proportion.", "The states at the Fermi level are averaged over about 0.1 eV.", "The formation energy is relative to hcp Sc (ferromagnetic in r²SCAN, unlike the real metal; the moments lower that metal by about 40 meV per Sc atom), hcp Os and fcc Ir.", "Our list of phases has no other structure of this formula, so none was compared.", "The relaxed crystal is itself among the listed phases, one from the Materials Project."], "values": {"formation_energy_eV_per_atom": -0.772, "energy_above_hull_meV_per_atom": 15, "cohesive_energy_eV_per_atom": 6.6, "band_gap_eV": 0.0, "states_at_fermi_level_per_eV_per_atom": 0.47, "unenhanced_sommerfeld_coefficient_mJ_per_K2_per_mol_of_atoms": 1.1, "density_g_per_cm3": 11.92, "volume_Å3_per_atom": 16.45, "magnetic_order": "none", "formation_energy_with_spin_orbit_eV_per_atom": -0.752, "band_gap_with_spin_orbit_eV": 0.0, "states_at_fermi_level_with_spin_orbit_per_eV_per_atom": 0.51, "dimensions_of_bonding": 3, "is_polar": false, "nearest_neighbours_Å": {"Sc–Ir": 2.77, "Sc–Os": 2.77}, "neighbours": {"Sc": "4 Ir at 2.77 Å, 4 Os at 2.77 Å and 6 Sc at 3.20 Å", "Os": "8 Sc at 2.77 Å and 6 Ir at 3.20 Å", "Ir": "8 Sc at 2.77 Å and 6 Os at 3.20 Å"}, "lowest_mixture_of_other_formulas": [{"formula": "Sc4OsIr3", "space_group": "I4/mmm", "share_of_atoms": 0.667, "formation_energy_eV_per_atom": -0.967, "structure_is_by_analogy": true}, {"formula": "ScOs2", "space_group": "P6_3/mmc", "share_of_atoms": 0.167, "formation_energy_eV_per_atom": -0.421, "structure_is_from": "the Materials Project"}, {"formula": "Sc2Os", "space_group": "I4/mmm", "share_of_atoms": 0.167, "formation_energy_eV_per_atom": -0.437, "structure_is_from": "OQMD"}], "energy_above_that_mixture_meV_per_atom": 15}, "structure": {"cell": {"a": 6.408}, "sites": [["Sc", "8c", 0.25, 0.25, 0.25], ["Os", "4a", 0, 0, 0], ["Ir", "4b", 0.5, 0.5, 0.5]], "relaxed_in": "r²SCAN", "before_relaxation": {"source": "a calculated one from the Materials Project", "space_group": "Fm-3m", "cell": {"a": 6.422}, "sites": [["Sc", "8c", 0.25, 0.25, 0.25], ["Os", "4a", 0, 0, 0], ["Ir", "4b", 0.5, 0.5, 0.5]]}}, "notes_on_the_results": {"notes": ["No lower state came from starting with parallel or opposed spins."]}, "run_times": {"relaxation_and_ground_state": ["Our DFT code, r²SCAN single point, 7 runs: from 2 s (4 atoms, 8×8×8 k-mesh, light settings) to 13 s (8 atoms, 256 k-points, spin-polarised, light settings) on 4 vCPUs, summing to 47 s.", "Our DFT code, r²SCAN relaxation, 2 runs (4 atoms, 4 steps): 6 s (8×8×8 k-mesh) and 13 s (15×15×15 k-mesh) on 4 vCPUs.", "Our DFT code, r²SCAN single point with band energies (4 atoms, 9×9×9 k-mesh, bands at 132 k-points): 8 s on 4 vCPUs (AMD EPYC).", "Our DFT code, r²SCAN single point with density of states (4 atoms, 13×13×13 k-mesh): 6 s on 4 vCPUs (Intel Xeon 6975P-C).", "Our DFT code, r²SCAN+SOC single point with density of states (4 atoms, 13×13×13 k-mesh): 4 s on 16 vCPUs (Intel Xeon 6975P-C).", "Together these used 6.4 vCPU-minutes."]}}